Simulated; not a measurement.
{"formula": "K3BAs2", "space_group": "C2/c", "property": "self-trapping of a carrier as a small polaron", "of": {"carrier": "hole"}, "method": {"name": "r²SCAN+rVV10 supercell at one k-point, searched from several distortions in PBEsol, with the carrier's self-interaction avoided by taking its energy from an orbital of the distorted, neutral cell and its forces from a run with a twentieth of it", "program": "VASP 6.6.1, with our DFT code for the permittivities", "known_error": "In 34 cases in oxides and halides, of which only three were free holes, it agreed with measurement on whether a carrier traps itself."}, "notes": ["A starting distortion around a single atom was calculated for As, and for no other element.", "The remaining notes are on the crystal's structure and ground state.", "The gap in r²SCAN+rVV10 is typically 20 to 30% too narrow, by our tests."], "structure": {"cell": {"a": 9.483, "b": 8.987, "c": 9.194, "beta": 111.88}, "sites": [["K", "4e", 0, 0.1475, 0.25], ["K", "8f", 0.2025, 0.4467, 0.982], ["B", "4e", 0, 0.7838, 0.25], ["As", "8f", 0.1324, 0.2214, 0.6424]], "relaxed_in": "r²SCAN+rVV10", "starting_structure": "a calculated one from the Materials Project"}, "values": {"trapping_energy_eV": 0.0}, "ground_state": {"method": "r²SCAN+rVV10", "program": "our DFT code", "energy_above_hull_meV_per_atom": 0, "magnetic_order": "none"}, "notes_on_the_results": {"notes": ["The supercell has 48 atoms, and its images lie 10.5 Å apart. In that cell, at one mean-value k-point, away from Γ, VASP relaxed one starting distortion with PBEsol, in which it never bound the hole, and then that one with r²SCAN+rVV10. In r²SCAN+rVV10, at that k-point, the undistorted cell's highest filled orbital is 89% on As and 11% on K, counting only what lies within spheres about the atoms.", "No self-trapped hole was found. From the likeliest starting structure it spread too far to count as localised in both functionals, even when the forces that it exerts on the atoms were artificially increased. So the trapping energy is given as 0. A large polaron, wider than the cell, isn't ruled out."]}, "run_times": {"this_property": ["Our DFT code, r²SCAN single point, 2 runs (12 atoms): 8 s (32 k-points) and 21 s (128 k-points) on 4 vCPUs (AMD EPYC).", "Our DFT code, r²SCAN single point with band energies (12 atoms, 32 k-points, bands at 72 k-points): 10 s on 16 vCPUs (AMD EPYC).", "Our DFT code, r²SCAN single point with band energies, 2 runs (12 atoms, 32 k-points): 11 s (bands at 15 k-points) and 15 s (bands at 21 k-points) on 4 vCPUs (AMD EPYC).", "Our DFT code, r²SCAN DFPT Γ-point phonons, permittivity and Born charges with their ground state (12 atoms, 45 k-points, further k-points of its own for the field's response): 36 s on 16 vCPUs (AMD EPYC).", "pydefect, finite-size charge corrections, 2 runs: 3 s each on 4 vCPUs (AMD EPYC)."]}}